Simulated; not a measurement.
{"formula": "ThPaSi2O8", "space_group": "I-4m2", "property": "refractive index and optical absorption", "method": {"name": "r²SCAN by independent particles, moved to HSE06's gap, without excitons, local fields, phonons or spin–orbit coupling", "program": "dft", "known_error": "We have no test on magnets, and in our tests on 54 other crystals with direct gaps over 1.2 eV, it missed the refractive index measured below the gap by 3% on average."}, "notes": ["Spin–orbit coupling, which is left out, splits a partly filled f shell, and may change the gap and this spectrum markedly.", "The onsets share the error of HSE06's gap. We have no test on such magnets, and in our tests on four magnetic dioxides of actinides HSE06 missed the measured gap by 0.3 eV on average.", "The remaining notes are on the crystal's structure and ground state.", "Few compounds of Pa have been made, so a missing competing phase is likelier than usual.", "A partly filled 5f shell has several states in r²SCAN, and a calculation can end in one that is up to 0.1 eV per atom above the lowest, with another gap and another ranking of the magnetic orders.", "r²SCAN puts the filled 5f levels of protactinium too high and the empty ones too low, so the real gap may be much wider than r²SCAN's, as it was by 1.5 to 2 eV in our tests of three dioxides.", "With spin–orbit coupling a gap in r²SCAN is usually too narrow, so it needn't be nearer the real one than the gap without.", "r²SCAN can choose the wrong magnetic order, or give one to a crystal that really has none."], "caution": "Some of these results are doubtful; see the notes after them.", "values": {"refractive_index_at_long_wavelengths": 1.79, "electronic_permittivity": 3.22, "refractive_index_at_589_nm": 1.81, "refractive_index_at_589_nm_by_polarisation": {"across c": 1.8, "along c": 1.84}, "birefringence_at_long_wavelengths": 0.046, "birefringence_at_589_nm": 0.046, "abbe_number": 57, "onset_of_direct_absorption_at_1_per_μm_eV": 3.69, "onset_above_band_gap_eV": 0.66, "onset_of_direct_absorption_at_10_per_μm_eV": 7.4, "direct_absorption_at_589_nm_per_μm": 0, "efficiency_of_an_ideal_solar_cell_0.5_μm_thick_by_direct_absorption_percent": 0.7}, "structure": {"cell": {"a": 7.101, "c": 6.32}, "sites": [["Th", "2a", 0, 0, 0], ["Pa", "2c", 0, 0.5, 0.25], ["Si", "2b", 0, 0, 0.5], ["Si", "2d", 0, 0.5, 0.75], ["O", "8i", 0.1782, 0, 0.6648], ["O", "8i", 0.3239, 0, 0.0836]], "relaxed_in": "r²SCAN", "starting_structure": "a calculated one from the Alexandria database"}, "ground_state": {"method": "r²SCAN", "program": "dft", "energy_above_hull_meV_per_atom": 8, "magnetic_order": "antiferromagnetic"}, "notes_on_the_results": {"notes": ["Every transition is moved up by 2.18 eV, which makes the least direct gap 3.09 eV, as in HSE06. The band gap in HSE06 is 3.03 eV, and without phonons nothing is absorbed between the two.", "The transition across r²SCAN's least direct gap is forbidden or nearly so: its Kane energy 2|p|²/m is under 0.01 eV. No transition at that point up to 3.0 eV higher has a mean Kane energy of 1 eV.", "Direct absorption that is under 1 per μm, but can still matter in a thick piece, begins at the least direct gap of 3.09 eV.", "Some polarisation reaches 1 per μm at 3.66 eV, but from 3.84 to 4.51 eV none does, and only at 4.55 eV do they all. By axis, it is first reached at 3.67 eV across c and 4.53 eV along c. In between, the strongest absorption falls back to 0.00 per μm, at 4.30 eV.", "Up to 10 eV, the mean ε₂, smoothed by 0.1 eV, has peaks of 0.26 at 4.8 eV, 0.22 at 5.7 eV and 2.1 at 8.8 eV.", "Sunlight (AM1.5G) offers 1.7 mA/cm² above the band gap of 3.03 eV, of which a film 500 nm thick on a mirror, with no reflection at its front, absorbs 0.3 by direct transitions. With only the radiative loss of a perfect absorber with that gap, a film's efficiency would be 0.7%. That is as uncertain as the absorption near the edge.", "The shift exceeds the gap that it corrects, so the strength of the absorption near the edge is uncertain. Where that absorption is strong, the index is uncertain too, even at long wavelengths. In a magnet one shift for all transitions is crude, and those within an ion's own shell, which colour many such crystals, are missing. With Pa, spin–orbit coupling could lower the edge by anything from almost nothing to about 1.2 eV, and no value from this spectrum is corrected for that. If p, d or f levels of Pa form a band edge, spin–orbit coupling mixes them, which can brighten a weak or forbidden transition, though not one that parity forbids, and can shrink the spread between polarisations. r²SCAN misplaces the f levels of Pa, so the transitions from or to them are unreliable.", "The order of its spins splits polarisations that the given structure makes alike, so the spread of the onsets is unsure, and the birefringence may owe something to that order.", "A weaker band lies below the main absorption, and the onset at 1 per μm may be either's.", "The remaining notes are on the crystal's structure and ground state.", "The ground state's moments on protactinium are the spins alone, without the orbital moments that spin–orbit coupling brings. The real moments on protactinium, and their order, may be quite different, or they may vanish."]}, "run_times": {"this_property": ["HSE06 single point with band energies, 2 runs (24 atoms, 24 k-points, bands at 4 k-points, spin-polarised): 5.0 to 6.2 min each on 16 vCPUs (Intel Xeon).", "PBEsol+U single point, 2 runs (24 atoms, 12 k-points, spin-polarised): 28 to 47 s each on 4 vCPUs (Intel Xeon).", "PBEsol+U search for the lowest filling of the orbitals (24 atoms, 12 k-points, spin-polarised, light settings): 3.5 min on 4 vCPUs (Intel Xeon).", "r²SCAN single point with independent-particle optics, 2 runs (24 atoms, 120 k-points, spin-polarised): 6.7 min (1 k-point for the optics, 79 empty bands) and 20 min (118 empty bands, k·p interpolation between the k-points) on 16 vCPUs (Intel Xeon).", "Together these used 10 vCPU-hours."]}}